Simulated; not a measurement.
{"what": "the O 1s, Ti 2p and N 1s XPS lines at a defect", "defect": "interstitial O", "place": "2.6 Å inside the electrode from interface 1", "stack": "orthorhombic Hf₀.₅Zr₀.₅O₂ between TiN(111) electrodes", "series": ["XPS lines: Interstitial O, in a stack of orthorhombic Hf₀.₅Zr₀.₅O₂ between TiN(111) electrodes, by its depth", "XPS lines: Interstitial O inside the electrode, for orthorhombic Hf₀.₅Zr₀.₅O₂ between electrodes, by the electrode"], "model": "The clean cell has 356 atoms and an area of 160 Å², with sides of 15.2 and 10.5 Å. It repeats the electrode and the oxide with no vacuum, so it's a shorted capacitor with two interfaces, whose outer planes of metal are 17.9 Å apart. The electrode is 7 atomic planes of rock-salt TiN(111), ending in Ti. It's strained by +1.6% and +1.3% in the plane, to fit the oxide, which has r²SCAN's lattice. The oxide has its exact formula, with no further oxygen for the electrode. Its interior is polarised across the layers, from interface 2 towards interface 1, and its planes of Hf and Zr alternate. From interface 1 to 2, its planes of 12 cations have 12, 24, 24, 24, 24, 24 and 12 O atoms before, between and after them. The learned potential PET-MAD annealed its faces from 2200 K, with springs that kept the electrode whole and the layers from mixing. r²SCAN took the lowest of 3 such stacks, tried 28 local disturbances on it (none of the last round lowered it by over 0.06 eV), and relaxed its atoms and period. It is one model, and a real interface has many structures.", "method": "XPS binding energies by ΔSCF in VASP 6.6.1, with plane waves to 420 eV and PAW potentials, in the meta-GGA r²SCAN, the meta-GGA LAK and the GGA PBEsol, each self-consistent. A binding energy is the total energy with one core electron taken from one atom, less the ground state's, with the atoms held. The valence electrons relax about the hole. The hole is spherical and has no spin, and the other core electrons are frozen, so there are no multiplets, spin–orbit splittings, satellites or widths. The structures were relaxed beforehand in our DFT code's r²SCAN. The runs have the one k-point (¼, ¼, 0), 0.2 eV of Gaussian smearing and no spin. The electron goes to the Fermi level, so the cell stays neutral. The hole's periodic images are removed by this study's own model of a Gaussian charge between grounded plates, with the oxide's calculated optical permittivity. The metal's electrons screen the hole, partly on its own atom, whose gain is counted in the bands within about 1 eV of the Fermi level. Holes are made only in the metal and within about 5.5 Å of it, since in so small a cell a further one and its images can pull the oxide's conduction band down to the Fermi level. The defect has the lowest form that a search found near its site, from starts that were built by rule or proposed by learned potentials. It's named as it was built, and its bonds show what it became. Only a few of the added and near atoms have a hole. Most near ones were picked for a bond to an added atom or for the largest change of their potential in our DFT code, so they aren't typical. The Fermi level sets its charge. Its own images are removed by that model too, with the static permittivity and a charge that is fitted to the far atoms' levels. The PAW files are Hf_sv_GW, N, O, Ti_sv and Zr_sv. Where mixing didn't settle, a run went on by direct minimisation, and any error from FEXCP is that first try's.", "known_errors": "Against measurements, this study's HSE06 values (r²SCAN's at metals) were off on average by 0.32 eV (28.4%) in 55 shifts of atoms at interfaces or defects (with the right sign in 50 of the 51 of 0.3 eV or more), 0.33 eV (12.1%) in 16 shifts between layers (with the right sign in 16 of the 16 of 0.3 eV or more) and 0.42 eV (42% of a typical shift of 1 eV) in 38 lines counted from another element's or from a metal's Fermi level. Our marks are 25% with nine right signs in ten for each of the first two groups, and 0.5 eV for the third. By those, the first misses. Without GeO₂'s values, whose miss led us to change Ge's PAW file, the first group was 0.29 eV (26.6%) off, and the first misses. 49 more measured values have no calculated one. A measured peak's assignment to a bonding is itself often inferred, and some were measured on another shell, as Ga's and Ge's 3d. Of the shifts in the first two groups, O's 12 were 0.50 eV (32.1%) off. As a test of the frozen core, HSE06's shifts between gas molecules were set against all-electron ΔSCF in PySCF: O 1s was, on average over 15 shifts, 0.02 eV (1%) off; Ti 2p was, in one shift, 0.29 eV (7%) too large; N 1s was, on average over 5 shifts, 0.07 eV (2%) off. The oxide's binding energies include this model's interface dipole, and are probably too high: against 18 measurements, such stacks' barriers for electrons in our DFT code's HSE06 were 0.8 eV off on average (25%) with oxidised interfaces and 1.3 eV (42%) with stoichiometric ones, mostly too low. In r²SCAN, in two stacks on Ru, a 4 × 4 mesh of k-points lowered the metal's line by 0.12 to 0.13 eV, which can be most of a metal atom's shift, and six of the oxide's by up to 0.06 eV (6% of a shift of 1 eV). In four stacks, twice the area moved eight of the oxide's lines by −0.07 to +0.12 eV. It raised most those whose hole draws part of an electron into the oxide, as happens where the barrier is low. ", "notes": ["No value is given where the hole and its periodic images pull an empty level of the oxide down to the Fermi level, and so draw electrons from the metal, which sudden photoemission need not do. That is so in r²SCAN, LAK and PBEsol for O173 in the clean stack.", "With spin, our DFT code's r²SCAN gives some of the clean stack's atoms moments of up to 0.3 μB, which these runs lack."], "conventions": "A shift is positive where the binding energy is higher, and counts from a layer's mean line in the clean stack: O 1s from that of the orthorhombic Hf₀.₅Zr₀.₅O₂ and Ti 2p and N 1s from that of the electrode. A mean line is that of the layer's regular inner atoms, with their mean initial state and the mean screening of up to three of them. In the oxide they are those 3 to 5.5 Å from the metal, which screens them more than it would a thick film, and so unevenly that this zero is uncertain by a few tenths of an eV. A shift's initial-state part is that of the core's Kohn–Sham level in the ground state, and its final-state part is the rest, which comes from how the hole is screened. Each binding energy is calculated as a difference from the same line in a gas, and put on an absolute scale by the measured O 1s at 539.9 eV in H₂O (as given in Huang, J. Chem. Theory Comput., 20, 7990, 2024), Ti 2p₃/₂ at 465.4 eV in TiCl₄ (as given in Kahk, Faraday Discuss., 236, 364, 2022) and N 1s at 405.56 eV in NH₃ (as given in Huang, J. Chem. Theory Comput., 20, 7990, 2024). A shift uses no measured value. Bader charges are our DFT code's, in r²SCAN, without the hole. Atoms keep their numbers in the clean stack. A depth counts from the plane that divides two layers, which an interface's own atoms can lie on either side of. Added atoms follow the last. A change is an atom's binding energy with the defect, less its own in the clean stack. Places in Å count from the defect's centre, with z across the layers.", "mean_lines_of_the_clean_stack": [{"line": "Ti 2p", "layer": "electrode", "inner_atoms": 40, "of_which_a_hole_counts_in_the_mean": 1, "shift_eV": "the zero", "Ti 2p₃/₂ binding energy from the Fermi level, eV": {"r²SCAN": 455.11, "LAK": 454.98, "PBEsol": 455.56}, "standard_deviation_of_their_initial_state_shifts_in_PBEsol_eV": 0.06}, {"line": "N 1s", "layer": "electrode", "inner_atoms": 20, "of_which_a_hole_counts_in_the_mean": 1, "shift_eV": "the zero", "N 1s binding energy from the Fermi level, eV": {"r²SCAN": 397.06, "LAK": 396.99, "PBEsol": 397.32}, "standard_deviation_of_their_initial_state_shifts_in_PBEsol_eV": 0.02}, {"line": "O 1s", "layer": "orthorhombic Hf₀.₅Zr₀.₅O₂", "inner_atoms": 48, "of_which_a_hole_counts_in_the_mean": 2, "shift_eV": "the zero", "O 1s binding energy from the Fermi level, eV": {"r²SCAN": 531.57, "LAK": 531.51, "PBEsol": 531.63}, "standard_deviation_of_their_initial_state_shifts_in_PBEsol_eV": 0.22, "part of the line that is screening by the other layers, in the continuum model, eV": -0.34}], "the_same_atoms_in_the_clean_stack": [{"atom": "Ti43", "place": "2.3 Å into the electrode from the electrode's outer plane at interface 2", "bonds_angstrom": {"N40": 2.114, "N25": 2.12, "N22": 2.136, "N80": 2.138, "N63": 2.142, "N64": 2.155}, "bader_charge": 1.82, "Ti 2p shift, eV": {"r²SCAN": 0.03, "LAK": 0.04, "PBEsol": 0.03}, "parts_of_PBEsol's_shift_eV": {"initial_state": 0.02, "final_state": 0.01}, "Ti 2p₃/₂ binding energy from the Fermi level, eV": {"r²SCAN": 455.15, "LAK": 455.02, "PBEsol": 455.59}}, {"atom": "N103", "place": "1.1 Å into the electrode from the electrode's outer plane at interface 1", "bonds_angstrom": {"Ti140": 2.06, "Ti123": 2.094, "Ti124": 2.106, "Ti85": 2.127, "Ti100": 2.131, "Ti82": 2.147}, "bader_charge": -1.85, "N 1s shift, eV": {"r²SCAN": 0.34, "LAK": 0.34, "PBEsol": 0.33}, "parts_of_PBEsol's_shift_eV": {"initial_state": 0.24, "final_state": 0.09}, "N 1s binding energy from the Fermi level, eV": {"r²SCAN": 397.41, "LAK": 397.32, "PBEsol": 397.65}}], "with_the_defect": [{"place": "2.6 Å into the electrode from the electrode's outer plane at interface 1", "new_bonds_angstrom": {"Ti43–O357": 2.01, "Ti82–O357": 1.91, "Ti85–O357": 1.9, "Ti100–O357": 1.9}, "broken_bonds_angstrom": {"Ti82–N103": 2.8, "Ti85–N103": 2.82}, "atoms_with_a_hole": [{"atom": "O357", "which": "added", "place": "2.6 Å into the electrode from the electrode's outer plane at interface 1", "bonds_angstrom": {"Ti85": 1.903, "Ti100": 1.904, "Ti82": 1.912, "Ti43": 2.006}, "bader_charge": -1.19, "O 1s shift, eV": {"r²SCAN": -1.25, "LAK": -1.35, "PBEsol": -1.09}, "parts_of_PBEsol's_shift_eV": {"initial_state": -0.48, "final_state": -0.61}, "O 1s binding energy from the Fermi level, eV": {"r²SCAN": 530.32, "LAK": 530.16, "PBEsol": 530.54}}, {"atom": "Ti43", "which": "bonded to the added O", "place": "2.5 Å into the electrode from the electrode's outer plane at interface 2", "bonds_angstrom": {"O357": 2.006, "N80": 2.174, "N63": 2.178, "N40": 2.194, "N64": 2.206, "N25": 2.207, "N22": 2.236}, "bader_charge": 1.88, "Ti 2p shift, eV": {"r²SCAN": 0.36, "LAK": 0.35, "PBEsol": 0.37}, "parts_of_PBEsol's_shift_eV": {"initial_state": 0.38, "final_state": -0.01}, "Ti 2p₃/₂ binding energy from the Fermi level, eV": {"r²SCAN": 455.48, "LAK": 455.34, "PBEsol": 455.93}, "change_eV": {"r²SCAN": 0.33, "LAK": 0.31, "PBEsol": 0.33}, "parts_of_PBEsol's_change_eV": {"initial_state": 0.36, "final_state": -0.03}}, {"atom": "N103", "which": "2.2 Å from the defect's centre", "place": "0.4 Å into the electrode from the electrode's outer plane at interface 1", "bonds_angstrom": {"Ti140": 1.854, "Ti123": 1.863, "Ti124": 2.037, "Ti100": 2.423}, "bader_charge": -1.55, "N 1s shift, eV": {"r²SCAN": -0.8, "LAK": -0.89, "PBEsol": -0.74}, "parts_of_PBEsol's_shift_eV": {"initial_state": -0.55, "final_state": -0.19}, "N 1s binding energy from the Fermi level, eV": {"r²SCAN": 396.26, "LAK": 396.1, "PBEsol": 396.57}, "change_eV": {"r²SCAN": -1.15, "LAK": -1.23, "PBEsol": -1.08}, "parts_of_PBEsol's_change_eV": {"initial_state": -0.78, "final_state": -0.3}}], "near_atoms_angstrom": {"O357": [0.0, 0.0, 0.0], "Ti85": [1.59, -1.0, 0.29], "Ti100": [-1.64, -0.9, 0.34], "Ti82": [-0.11, 1.89, 0.24], "Ti43": [-0.06, -0.02, -2.0], "N103": [-0.29, -0.1, 2.19], "N64": [1.65, 1.02, -1.07], "N63": [-0.08, -1.98, -1.06], "N80": [-1.74, 0.99, -1.07], "Ti124": [1.42, 0.88, 2.68], "Ti123": [-0.15, -1.89, 2.69], "N107": [2.97, -0.04, 1.5], "N104": [1.44, 2.62, 1.48], "Ti140": [-1.67, 1.02, 2.72], "N102": [1.43, -2.66, 1.48], "N118": [-1.66, -2.62, 1.5], "N119": [-3.12, 0.03, 1.47]}, "PBEsol's initial-state changes of the near atoms' lines, with no hole, eV": {"Ti85 2p": -0.04, "Ti100 2p": 0.1, "Ti82 2p": -0.02, "Ti43 2p": 0.36, "N103 1s": -0.78, "N64 1s": -0.39, "N63 1s": -0.36, "N80 1s": -0.3, "Ti124 2p": 0.0, "Ti123 2p": -0.2, "N107 1s": 0.05, "N104 1s": 0.07, "Ti140 2p": -0.11, "N102 1s": 0.04, "N118 1s": 0.0, "N119 1s": 0.02}}], "agreement_of_the_functionals_on_the_changes": {"margin": 0.1, "all methods": {"on_each_atom's_sign": {"agree": 2, "disagree": 0}, "on_each_pair's_order": {"agree": 1, "disagree": 0}}, "LAK against r²SCAN": {"on_each_atom's_sign": {"agree": 2, "disagree": 0}, "on_each_pair's_order": {"agree": 1, "disagree": 0}, "mean_difference": -0.05, "mean_absolute_difference_as_percent_of_the_mean_size": 6.8, "mean_absolute_difference_in_changes_between_atoms_as_percent_of_their_mean_size": 4.1}, "PBEsol against r²SCAN": {"on_each_atom's_sign": {"agree": 2, "disagree": 0}, "on_each_pair's_order": {"agree": 1, "disagree": 0}, "mean_difference": 0.035, "mean_absolute_difference_as_percent_of_the_mean_size": 4.7, "mean_absolute_difference_in_changes_between_atoms_as_percent_of_their_mean_size": 4.7}}, "median minutes for one hole on 32 CPUs, with each functional starting from the last one's orbitals": {"PBEsol": 24.8, "r²SCAN": 19.7, "LAK": 36.1}, "run_times": ["single points of the ground state in VASP, in PBEsol, then r²SCAN, then LAK, 2 runs (356 to 357 atoms): 4,192 to 5,286 s each on 32 vCPUs (AMD EPYC).", "single points with a core hole in VASP, in PBEsol, then r²SCAN, then LAK, 10 runs (356 to 357 atoms): 3,737 to 7,634 s each on 32 vCPUs (AMD EPYC, Intel Xeon)."]}